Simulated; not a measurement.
{"formula": "Mn3Rh2Te8", "space_group": "C2/m", "property": "band gap", "method": {"name": "HSE06, without phonons or spin–orbit coupling", "program": "dft", "known_error": "In our tests HSE06 left no gap in two magnets that are measured to have one of about 1 eV or more."}, "notes": ["The calculation keeps the crystal's symmetry, so it could miss a gap that needs orbitals or charges to order, or atoms to pair.", "The remaining notes are on the crystal's structure and ground state.", "r²SCAN+rVV10 can give a metal moments that are too large, or that the real one lacks, and can choose the wrong order."], "values": {"band_gap_eV": 0.0}, "structure": {"cell": {"a": 13.546, "b": 7.829, "c": 6.697, "beta": 109.27}, "sites": [["Mn", "2a", 0, 0, 0], ["Mn", "4h", 0, 0.2535, 0.5], ["Rh", "4i", 0.2534, 0, 0.5035], ["Te", "4i", 0.1242, 0, 0.7337], ["Te", "4i", 0.3749, 0, 0.2598], ["Te", "8j", 0.133, 0.2426, 0.2705]], "relaxed_in": "r²SCAN+rVV10", "starting_structure": "a calculated one from the Alexandria database"}, "ground_state": {"method": "r²SCAN+rVV10", "program": "dft", "energy_above_hull_meV_per_atom": 116, "band_gap_eV": 0.0, "band_gap_with_spin_orbit_eV": 0.0, "magnetic_order": "ferromagnetic"}, "notes_on_the_results": {"notes": ["Neither spin has a gap at the Fermi level in HSE06."]}, "run_times": {"this_property": ["HSE06 single point with band energies (13 atoms, 48 k-points, bands at 7 k-points, spin-polarised): 54 s on 16 vCPUs (AMD EPYC).", "HSE06 single point with band energies (13 atoms, 48 k-points, bands at 7 k-points, spin-polarised): 2.2 min on 32 vCPUs (Intel Xeon).", "PBEsol+U single point, 2 runs (13 atoms, 9 k-points, spin-polarised): 11 s each on 4 vCPUs (Intel Xeon).", "PBEsol+U search for the lowest filling of the orbitals (13 atoms, 9 k-points, spin-polarised, light settings): 25 s on 4 vCPUs (Intel Xeon).", "Together these used 87 vCPU-minutes."]}}